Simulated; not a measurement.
{"series": "XPS lines: A vacancy of N, in a stack of amorphous Al₂O₃ between TaN(001) electrodes with 4.8 more O per nm², by its depth", "what_changes": "its depth. The atom with the hole differs too, as each member says", "about": "These values are gathered from the members' own records, and the series may have further members that aren't given here. A pair of members is compared in the methods that have both. The methods disagree on it if two put it in opposite orders, each by more than any stated margin, and it's otherwise too close to tell if one is within that margin. Signs are counted likewise. A percentage is null where the mean size is within the margin. Agreement between methods doesn't show that they're right.", "quantities": [{"quantity": "the change that the defect makes in an atom's N 1s binding energy, in eV", "methods_and_checks": ["XPS binding energies by ΔSCF in VASP 6.6.1, with plane waves to 420 eV and PAW potentials, in the meta-GGA r²SCAN, the meta-GGA LAK and the GGA PBEsol, each self-consistent. A binding energy is the total energy with one core electron taken from one atom, less the ground state's, with the atoms held. The valence electrons relax about the hole. The hole is spherical and has no spin, and the other core electrons are frozen, so there are no multiplets, spin–orbit splittings, satellites or widths. The structures were relaxed beforehand in our DFT code's r²SCAN. The runs have the one k-point (¼, ¼, 0), 0.2 eV of Gaussian smearing and no spin. The electron goes to the Fermi level, so the cell stays neutral. The hole's periodic images are removed by this study's own model of a Gaussian charge between grounded plates, with the oxide's calculated optical permittivity. The metal's electrons screen the hole, partly on its own atom, whose gain is counted in the bands within about 1 eV of the Fermi level. Holes are made only in the metal and within about 5.5 Å of it, since in so small a cell a further one and its images can pull the oxide's conduction band down to the Fermi level. The defect has the lowest form that a search found near its site, from starts that were built by rule or proposed by learned potentials. It's named as it was built, and its bonds show what it became. Only a few of the added and near atoms have a hole. Most near ones were picked for a bond to an added atom or for the largest change of their potential in our DFT code, so they aren't typical. The Fermi level sets its charge. Its own images are removed by that model too, with the static permittivity and a charge that is fitted to the far atoms' levels. Each binding energy is calculated as a difference from the same line in a gas, and put on an absolute scale by the measured N 1s at 405.56 eV in NH₃ (as given in Huang, J. Chem. Theory Comput., 20, 7990, 2024). A shift uses no measured value. Against measurements, this study's HSE06 values (r²SCAN's at metals) were off on average by 0.32 eV (28.4%) in 55 shifts of atoms at interfaces or defects (with the right sign in 50 of the 51 of 0.3 eV or more), 0.33 eV (12.1%) in 16 shifts between layers (with the right sign in 16 of the 16 of 0.3 eV or more) and 0.42 eV (42% of a typical shift of 1 eV) in 38 lines counted from another element's or from a metal's Fermi level. Our marks are 25% with nine right signs in ten for each of the first two groups, and 0.5 eV for the third. By those, the first misses. Without GeO₂'s values, whose miss led us to change Ge's PAW file, the first group was 0.29 eV (26.6%) off, and the first misses. 49 more measured values have no calculated one. A measured peak's assignment to a bonding is itself often inferred, and some were measured on another shell, as Ga's and Ge's 3d. As a test of the frozen core, HSE06's shifts between gas molecules were set against all-electron ΔSCF in PySCF: N 1s was, on average over 5 shifts, 0.07 eV (2%) off. Each value is one atom's, in one small model, and atoms of one bonding differ by a few tenths of an eV in a glass. The core is frozen but for the hole."], "members": [{"member": "a vacancy of N (built at N54), 4.4 Å into the electrode from the electrode's outer plane at interface 1: N70, 3.2 Å from the defect's centre, with bonds to six Ta", "r²SCAN": -0.4, "LAK": -0.41, "PBEsol": -0.37}, {"member": "a vacancy of N (built at N111), in the electrode's outer plane at interface 1: N82, 3.1 Å from the defect's centre, with bonds to six Ta", "r²SCAN": -0.37, "LAK": -0.4, "PBEsol": -0.33}], "agreement": {"margin": 0.1, "all methods": {"on_each_member's_sign": {"agree": 2, "disagree": 0}, "on_each_pair's_order": {"agree": 0, "disagree": 0, "too_close_to_tell": 1}}, "LAK against r²SCAN": {"on_each_member's_sign": {"agree": 2, "disagree": 0}, "on_each_pair's_order": {"agree": 0, "disagree": 0, "too_close_to_tell": 1}, "mean_difference": -0.02, "mean_absolute_difference_as_percent_of_the_mean_size": 5.2, "mean_absolute_difference_in_changes_between_members_as_percent_of_their_mean_size": null}, "PBEsol against r²SCAN": {"on_each_member's_sign": {"agree": 2, "disagree": 0}, "on_each_pair's_order": {"agree": 0, "disagree": 0, "too_close_to_tell": 1}, "mean_difference": 0.035, "mean_absolute_difference_as_percent_of_the_mean_size": 9.1, "mean_absolute_difference_in_changes_between_members_as_percent_of_their_mean_size": null}}}, {"quantity": "the change that the defect makes in an atom's Ta 4f binding energy, in eV", "methods_and_checks": ["XPS binding energies by ΔSCF in VASP 6.6.1, with plane waves to 420 eV and PAW potentials, in the meta-GGA r²SCAN, the meta-GGA LAK and the GGA PBEsol, each self-consistent. A binding energy is the total energy with one core electron taken from one atom, less the ground state's, with the atoms held. The valence electrons relax about the hole. The hole is spherical and has no spin, and the other core electrons are frozen, so there are no multiplets, spin–orbit splittings, satellites or widths. The structures were relaxed beforehand in our DFT code's r²SCAN. The runs have the one k-point (¼, ¼, 0), 0.2 eV of Gaussian smearing and no spin. The electron goes to the Fermi level, so the cell stays neutral. The hole's periodic images are removed by this study's own model of a Gaussian charge between grounded plates, with the oxide's calculated optical permittivity. The metal's electrons screen the hole, partly on its own atom, whose gain is counted in the bands within about 1 eV of the Fermi level. Holes are made only in the metal and within about 5.5 Å of it, since in so small a cell a further one and its images can pull the oxide's conduction band down to the Fermi level. The defect has the lowest form that a search found near its site, from starts that were built by rule or proposed by learned potentials. It's named as it was built, and its bonds show what it became. Only a few of the added and near atoms have a hole. Most near ones were picked for a bond to an added atom or for the largest change of their potential in our DFT code, so they aren't typical. The Fermi level sets its charge. Its own images are removed by that model too, with the static permittivity and a charge that is fitted to the far atoms' levels. Each binding energy is calculated as a difference from the same line in a gas. A shift uses no measured value. Against measurements, this study's HSE06 values (r²SCAN's at metals) were off on average by 0.32 eV (28.4%) in 55 shifts of atoms at interfaces or defects (with the right sign in 50 of the 51 of 0.3 eV or more), 0.33 eV (12.1%) in 16 shifts between layers (with the right sign in 16 of the 16 of 0.3 eV or more) and 0.42 eV (42% of a typical shift of 1 eV) in 38 lines counted from another element's or from a metal's Fermi level. Our marks are 25% with nine right signs in ten for each of the first two groups, and 0.5 eV for the third. By those, the first misses. Without GeO₂'s values, whose miss led us to change Ge's PAW file, the first group was 0.29 eV (26.6%) off, and the first misses. 49 more measured values have no calculated one. A measured peak's assignment to a bonding is itself often inferred, and some were measured on another shell, as Ga's and Ge's 3d. As a test of the frozen core, HSE06's shifts between gas molecules were set against all-electron ΔSCF in PySCF: Ta 4f was, in one shift, 0.02 eV (1%) too small. Each value is one atom's, in one small model, and atoms of one bonding differ by a few tenths of an eV in a glass. The core is frozen but for the hole."], "members": [{"member": "a vacancy of N (built at N54), 4.4 Å into the electrode from the electrode's outer plane at interface 1: Ta57, 1.8 Å from the defect's centre, with bonds to five N", "r²SCAN": -0.69, "LAK": -0.71, "PBEsol": -0.66}, {"member": "a vacancy of N (built at N111), in the electrode's outer plane at interface 1: Ta123, 2.3 Å from the defect's centre, with bonds to four N and one O", "r²SCAN": -0.4, "LAK": -0.4, "PBEsol": -0.38}], "agreement": {"margin": 0.1, "all methods": {"on_each_member's_sign": {"agree": 2, "disagree": 0}, "on_each_pair's_order": {"agree": 1, "disagree": 0}}, "LAK against r²SCAN": {"on_each_member's_sign": {"agree": 2, "disagree": 0}, "on_each_pair's_order": {"agree": 1, "disagree": 0}, "mean_difference": -0.01, "mean_absolute_difference_as_percent_of_the_mean_size": 1.8, "mean_absolute_difference_in_changes_between_members_as_percent_of_their_mean_size": 6.9}, "PBEsol against r²SCAN": {"on_each_member's_sign": {"agree": 2, "disagree": 0}, "on_each_pair's_order": {"agree": 1, "disagree": 0}, "mean_difference": 0.025, "mean_absolute_difference_as_percent_of_the_mean_size": 4.6, "mean_absolute_difference_in_changes_between_members_as_percent_of_their_mean_size": 3.4}}}]}